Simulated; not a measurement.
{"formula": "NaBH4", "space_group": "P4_2/nmc", "property": "the elastic constants, and the bulk, shear and Young's moduli", "method": {"name": "small strains, starting from the crystal as relaxed in BLYP", "program": "our DFT code", "run_in": "BLYP", "as_run": ["Our DFT code strained the relaxed crystal, in BLYP."], "by_quantity": ["elastic constant C₁₁, elastic constant C₁₂, elastic constant C₁₃, elastic constant C₃₃, elastic constant C₄₄, elastic constant C₆₆: BLYP; in the model cell's axes, which needn't be the real crystal's"], "in_general": "The cell is strained slightly along each independent direction, its atoms are relaxed, and the elastic constants are read from the stresses, in the ground state's own method and magnetic order. The moduli are Hill's means for a dense polycrystal at 0 K. They say how a perfect crystal gives at first, and nothing of when it yields or breaks. Our DFT code, VASP or ABINIT gives the forces and stresses, and our own scripts fit the constants to them. Outside our DFT code they also relax the atoms, and they correct VASP's stress for its cutoff.", "caveats": ["At room temperature it is cubic, with its BH₄ ions oriented at random. This is the ordered tetragonal form that it takes when cold."]}, "notes": ["Our DFT code strained the relaxed crystal, in BLYP."], "structure": {"origin_choice": 2, "cell": {"a": 4.436, "c": 5.937}, "sites": [["Na", "2a", 0.75, 0.25, 0.75], ["B", "2b", 0.75, 0.25, 0.25], ["H", "8g", 0.25, 0.5246, 0.6322]], "relaxed_in": "BLYP", "starting_structure": "a calculated one from the Materials Project"}, "values": {"bulk_modulus_in_GPa": 17, "shear_modulus_in_GPa": 7, "Young's_modulus_in_GPa": 19}, "notes_on_the_results": {"notes": ["Elastic constants in GPa (atoms relaxed under strains of about 1%, x along a and y in the plane of a and b): C₁₁ = 30.3, C₁₂ = 4.7, C₁₃ = 12.7, C₃₃ = 33.9, C₄₄ = 8.1, C₆₆ = 2.9.", "A polycrystal, by Hill's mean: bulk modulus 16.9 GPa, shear modulus 7.2 GPa, Young's modulus 19.0 GPa, Poisson's ratio 0.31."]}, "run_times": {"this_calculation": ["Our DFT code, BLYP relaxation in a fixed cell for the elastic constants, 5 runs (12 atoms, 150 k-points): from 3 s (1 step) to 12 s (8 steps) on 4 vCPUs (AMD EPYC), summing to 35 s."]}}